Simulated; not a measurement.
{"material": "amorphous SiO₂/largely crystalline HfO₂ with an oxide layer of 75% B and 25% P", "family": "dipole layers between amorphous silica and largely crystalline hafnia", "design": {"dopant": "P", "codopant": "B", "share": 75}, "added_cations_1e14_per_cm2": {"B": 5.44, "P": 1.81}, "method": "Learned potentials made this structure. NEP89 quenched the two films, and PET-MAD relaxed them, and then, with every mass set to 25 u, melted the middle of the stack at 5000 K, held it at 3200 K for 4.5 ps, cooled it to 1400 K in 9 ps and then to 100 K, and relaxed it. r²SCAN at 500 eV (PAW, Γ point, dipole correction) then relaxed it for up to 12 steps, towards 0.12 eV/Å. Atoms tagged 0 stayed where the potentials put them, and those tagged 2 moved as one body. The undoped stacks' and crystalline oxides' values were calculated beforehand in the DFT code, with the same PAW files. A threshold shift is the vacuum step of a blank, which is the same stack with a layer of HfO₂, less this stack's. In trials with P alone, no chain of bonds joined the silica to the hafnia in 3 of 16 cells. The shift of such a cell is that of two separate faces with the oxide between them, and not of a bonded gate stack.", "check_against_measurements": "This method missed its check: for six elements, differences between mean shifts were 0.32 V off, where 0.25 was allowed and predicting no change gives 0.44. That supports a large change's direction, and not its size. The other quantities are unchecked. No measured shift was compared for B. No measured shift was compared for P.", "limits": "There is no silicon channel, gate metal or fixed charge, and the layer was put at the interface by hand. The potentials have no explicit long-range electrostatics. PET-MAD's energies favour large dipoles more than r²SCAN's do, so it probably exaggerates differences between layers. The slab's free faces can set its gap. The melt's height is fixed by an assumed volume for each oxide, which the added thickness mostly repeats.", "note": "This is one small glass. Its step scatters from glass to glass by 0.6 to 1.2 V, depending on the layer, so only the mean of many is a prediction. A state's shares are as the DFT code divides it among the atoms, and another division would give other shares.", "zero_of_the_shifts": "The blank only adds HfO₂ to HfO₂, which should shift nothing, yet its vacuum step lies 0.26 ± 0.05 V from that of the stack with no layer, for an unknown cause. So the zero of these shifts is unsure by about that much, and those from the blank were mostly more negative than the measured ones.", "threshold_shift_of_all_cells_V": {"mean": -0.31, "standard_error": 0.099, "cells": 124, "mean_from_the_stack_with_no_layer": -0.061}, "r2SCAN": {"vacuum_step_hafnia_less_silica_eV": -1.219, "slab_gap_eV": 4.292, "highest_filled_state_shares": {"O": 0.96, "Si": 0.0, "Hf": 0.04, "B": 0.0, "P": 0.0}, "lowest_empty_state_shares": {"O": 0.41, "Si": 0.0, "Hf": 0.59, "B": 0.0, "P": 0.0}, "threshold_shift_V": -0.164, "largest_force_left_eV_per_angstrom": 0.073, "dopants": {"B": {"effective_coordination_number": 3.03, "oxygen_bond_angstrom": 1.379, "share_of_its_oxygens_on_Si": 0.5, "share_of_its_oxygens_on_Hf": 0.38}, "P": {"effective_coordination_number": 3.98, "oxygen_bond_angstrom": 1.539, "share_of_its_oxygens_on_Si": 0.25, "share_of_its_oxygens_on_Hf": 0.75}}, "Si_O_Si_bridges": 43, "oxygens_on_one_Si": 11, "O_O_bonds": 0}, "structure_from_the_learned_potentials": {"cell_angstrom": [10.5, 10.5, 29.0], "elements": "O O O O O O O O Si O Si O O O Si O Si O O Si O Si O O Si Si Si O O O Si O O O Si O Si O O O Si O O O O O O O O Si Si Si Si O Si O O O O Si O O Si O Si O Si O O O Si Si Hf O O Hf Hf O O O O Hf O O O O O Hf O Hf O O O O Hf O O Hf O Hf O Hf O O O O O O Hf O O O O Hf Hf Hf O Hf O O Hf O O O Hf O Hf O O O Hf Hf O O Hf O Hf O O O Hf O Hf O B O P P O O O O B O O B O O O B B O O B O O", "tags": "0010101011011011001010000001111001010101011010001010001011110011101010112121222212122121111211212112121222112222121121221121221221221121111212111111111111111111111111", "positions_angstrom": [[5.346, 7.885, 5.48], [6.791, 5.822, 5.88], [6.842, 9.051, 9.688], [0.037, 2.566, 6.696], [0.549, 7.799, 13.359], [3.437, 4.273, 8.115], [0.691, 3.868, 14.018], [1.665, 0.792, 5.728], [3.95, 8.998, 11.288], [6.945, 0.962, 10.584], [1.586, 2.216, 6.49], [7.364, 4.996, 9.97], [0.485, 8.603, 10.869], [2.336, 8.826, 7.226], [7.671, 0.005, 9.484], [1.803, 3.968, 9.801], [7.77, 0.373, 6.328], [4.191, 5.452, 5.856], [6.692, 3.112, 12.011], [1.474, 7.513, 7.702], [5.904, 0.879, 13.183], [8.383, 5.905, 6.15], [7.542, 0.557, 7.924], [5.347, 9.317, 7.676], [9.937, 8.491, 5.94], [5.214, 8.133, 8.791], [2.143, 9.734, 5.865], [0.387, 3.124, 16.378], [5.509, 8.862, 11.781], [3.636, 2.084, 10.054], [0.138, 10.184, 10.784], [5.153, 6.782, 7.875], [8.458, 3.424, 8.015], [5.551, 7.912, 16.499], [2.932, 2.97, 8.93], [3.513, 0.013, 11.646], [5.375, 6.476, 6.278], [9.269, 9.633, 14.244], [8.534, 5.994, 7.775], [2.824, 8.026, 11.932], [9.028, 3.075, 6.517], [8.35, 1.26, 12.796], [9.953, 4.994, 9.642], [8.937, 9.77, 6.029], [1.11, 5.999, 11.48], [9.098, 7.178, 5.403], [3.725, 9.862, 5.424], [1.899, 6.135, 6.923], [9.25, 10.365, 9.921], [8.52, 4.809, 8.885], [9.972, 8.165, 14.526], [2.922, 4.879, 6.684], [5.168, 9.394, 6.048], [10.449, 7.977, 7.394], [9.577, 0.535, 13.506], [0.84, 8.941, 5.161], [3.968, 8.727, 9.67], [1.378, 0.589, 10.22], [0.092, 0.21, 12.316], [2.635, 1.236, 11.086], [6.382, 10.398, 5.614], [2.355, 1.893, 7.876], [1.258, 7.593, 11.917], [2.183, 2.272, 12.219], [5.583, 0.661, 14.735], [8.192, 1.866, 5.82], [6.931, 1.525, 12.109], [2.261, 3.598, 5.892], [1.503, 6.779, 9.17], [8.988, 4.465, 5.665], [0.997, 5.396, 9.951], [6.724, 6.082, 10.965], [3.908, 2.368, 23.414], [3.415, 6.021, 15.906], [2.62, 4.121, 23.784], [5.667, 3.998, 18.409], [1.243, 4.12, 22.314], [0.121, 9.37, 22.018], [7.901, 5.863, 21.824], [7.895, 9.365, 21.823], [1.448, 0.476, 20.244], [3.905, 9.368, 23.415], [6.714, 3.894, 20.094], [5.374, 5.869, 22.016], [5.059, 7.618, 23.835], [4.073, 3.769, 19.669], [2.647, 9.368, 21.832], [2.8, 2.236, 19.752], [3.001, 5.792, 13.586], [2.636, 3.848, 13.344], [8.898, 3.845, 15.06], [7.865, 7.617, 23.776], [6.783, 0.718, 20.266], [4.938, 5.87, 18.656], [1.242, 7.621, 22.316], [8.415, 7.194, 17.509], [2.614, 0.618, 23.786], [2.889, 9.521, 19.694], [3.159, 3.667, 15.458], [3.911, 5.868, 23.412], [6.718, 7.967, 19.831], [6.494, 4.12, 22.309], [1.544, 9.318, 18.206], [10.306, 7.621, 23.839], [5.061, 4.119, 23.837], [2.617, 7.621, 23.788], [5.132, 9.673, 15.004], [2.615, 4.653, 17.616], [9.154, 9.368, 23.407], [2.651, 5.872, 21.831], [0.123, 2.37, 22.018], [5.37, 9.37, 22.019], [9.128, 0.844, 17.034], [9.156, 2.369, 23.408], [0.208, 0.394, 18.482], [0.018, 7.598, 17.791], [5.057, 0.619, 23.839], [8.114, 2.438, 19.81], [7.864, 0.621, 23.772], [10.304, 0.619, 23.836], [8.559, 5.656, 16.054], [9.31, 0.807, 19.812], [7.867, 4.122, 23.785], [3.418, 7.643, 19.863], [6.487, 0.62, 22.307], [7.897, 2.377, 21.824], [7.864, 9.627, 19.725], [0.126, 5.871, 22.023], [10.308, 4.118, 23.838], [0.239, 8.282, 15.951], [1.24, 0.62, 22.314], [9.155, 5.867, 23.41], [1.575, 4.083, 20.133], [4.71, 2.881, 17.052], [6.49, 7.62, 22.306], [9.647, 9.023, 18.931], [3.019, 5.711, 19.598], [3.932, 0.633, 19.349], [1.146, 6.352, 18.954], [2.649, 2.366, 21.832], [6.431, 7.093, 18.018], [5.371, 2.37, 22.018], [0.584, 4.165, 18.214], [7.19, 2.171, 17.908], [6.478, 8.267, 10.957], [4.548, 3.58, 12.926], [7.597, 0.891, 17.1], [10.273, 3.149, 15.004], [5.897, 5.314, 12.095], [1.357, 2.116, 18.35], [10.168, 1.651, 14.544], [10.31, 5.614, 16.919], [3.594, 6.457, 14.586], [7.501, 7.418, 11.506], [4.344, 7.582, 14.435], [5.69, 3.974, 12.359], [9.409, 3.683, 19.055], [5.722, 7.112, 10.13], [6.859, 5.187, 17.133], [4.102, 2.68, 15.903], [3.035, 4.819, 16.362], [8.832, 7.002, 14.648], [6.92, 1.02, 15.69], [5.016, 8.359, 15.34], [4.322, 1.637, 15.073], [7.105, 10.127, 17.803]]}, "structure_after_r2SCAN": {"cell_angstrom": [10.5, 10.5, 29.0], "elements": "O O O O O O O O Si O Si O O O Si O Si O O Si O Si O O Si Si Si O O O Si O O O Si O Si O O O Si O O O O O O O O Si Si Si Si O Si O O O O Si O O Si O Si O Si O O O Si Si Hf O O Hf Hf O O O O Hf O O O O O Hf O Hf O O O O Hf O O Hf O Hf O Hf O O O O O O Hf O O O O Hf Hf Hf O Hf O O Hf O O O Hf O Hf O O O Hf Hf O O Hf O Hf O O O Hf O Hf O B O P P O O O O B O O B O O O B B O O B O O", "tags": "0010101011011011001010000001111001010101011010001010001011110011101010112121222212122121111211212112121222112222121121221121221221221121111212111111111111111111111111", "positions_angstrom": [[5.346, 7.885, 5.48], [6.791, 5.822, 5.88], [6.769, 8.952, 9.642], [0.037, 2.566, 6.696], [0.506, 7.701, 13.344], [3.437, 4.273, 8.115], [0.646, 3.68, 14.028], [1.665, 0.792, 5.728], [3.889, 8.943, 11.265], [6.86, 0.845, 10.566], [1.586, 2.216, 6.49], [7.357, 4.971, 9.965], [0.438, 8.528, 10.844], [2.336, 8.826, 7.226], [7.613, -0.074, 9.459], [1.795, 3.946, 9.784], [7.77, 0.373, 6.328], [4.191, 5.452, 5.856], [6.643, 2.982, 12.01], [1.474, 7.513, 7.702], [5.808, 0.734, 13.154], [8.383, 5.905, 6.15], [7.542, 0.557, 7.924], [5.347, 9.317, 7.676], [9.937, 8.491, 5.94], [5.214, 8.133, 8.791], [2.143, 9.734, 5.865], [0.276, 2.92, 16.363], [5.446, 8.81, 11.771], [3.599, 2.044, 10.047], [0.083, 10.102, 10.759], [5.153, 6.782, 7.875], [8.458, 3.424, 8.015], [5.311, 7.744, 16.501], [2.932, 2.97, 8.93], [3.437, -0.048, 11.616], [5.375, 6.476, 6.278], [9.183, 9.456, 14.197], [8.534, 5.994, 7.775], [2.779, 7.958, 11.908], [9.028, 3.075, 6.517], [8.26, 1.085, 12.776], [9.948, 4.972, 9.628], [8.937, 9.77, 6.029], [1.069, 5.947, 11.461], [9.098, 7.178, 5.403], [3.725, 9.862, 5.424], [1.899, 6.135, 6.923], [9.18, 10.261, 9.912], [8.52, 4.809, 8.885], [9.883, 7.988, 14.486], [2.922, 4.879, 6.684], [5.168, 9.394, 6.048], [10.449, 7.977, 7.394], [9.494, 0.364, 13.477], [0.84, 8.941, 5.161], [3.935, 8.69, 9.648], [1.307, 0.522, 10.177], [0.035, 0.108, 12.293], [2.571, 1.172, 11.034], [6.382, 10.398, 5.614], [2.355, 1.893, 7.876], [1.212, 7.529, 11.899], [2.109, 2.191, 12.174], [5.469, 0.504, 14.7], [8.192, 1.866, 5.82], [6.848, 1.387, 12.101], [2.261, 3.598, 5.892], [1.498, 6.761, 9.162], [8.988, 4.465, 5.665], [0.989, 5.375, 9.932], [6.689, 6.022, 10.979], [3.768, 2.087, 23.368], [3.041, 5.917, 15.925], [2.479, 3.84, 23.738], [5.529, 3.767, 18.376], [1.102, 3.839, 22.269], [-0.02, 9.089, 21.972], [7.76, 5.582, 21.778], [7.754, 9.084, 21.777], [1.31, 0.208, 20.2], [3.764, 9.087, 23.369], [6.578, 3.631, 20.049], [5.233, 5.588, 21.971], [4.918, 7.337, 23.79], [3.948, 3.532, 19.662], [2.506, 9.087, 21.786], [2.675, 1.989, 19.704], [2.825, 5.661, 13.581], [2.594, 3.708, 13.353], [8.818, 3.655, 14.995], [7.724, 7.336, 23.73], [6.638, 0.445, 20.218], [4.788, 5.626, 18.588], [1.101, 7.34, 22.27], [8.248, 6.994, 17.401], [2.473, 0.337, 23.74], [2.748, 9.265, 19.646], [3.118, 3.55, 15.459], [3.77, 5.587, 23.366], [6.576, 7.702, 19.748], [6.353, 3.838, 22.264], [1.402, 9.052, 18.167], [10.165, 7.34, 23.794], [4.92, 3.838, 23.791], [2.476, 7.34, 23.742], [4.968, 9.543, 15.014], [2.477, 4.407, 17.617], [9.013, 9.087, 23.361], [2.51, 5.591, 21.785], [-0.018, 2.089, 21.972], [5.229, 9.089, 21.974], [9.022, 0.607, 16.975], [9.015, 2.088, 23.362], [0.076, 0.137, 18.442], [-0.116, 7.356, 17.756], [4.916, 0.338, 23.793], [7.966, 2.165, 19.771], [7.723, 0.34, 23.726], [10.163, 0.338, 23.79], [8.421, 5.462, 15.978], [9.163, 0.539, 19.762], [7.726, 3.84, 23.739], [3.278, 7.387, 19.836], [6.346, 0.339, 22.261], [7.757, 2.096, 21.778], [7.72, 9.363, 19.675], [-0.015, 5.59, 21.977], [10.167, 3.836, 23.792], [0.11, 8.071, 15.932], [1.1, 0.339, 22.268], [9.014, 5.586, 23.364], [1.439, 3.816, 20.098], [4.504, 2.572, 17.126], [6.349, 7.339, 22.26], [9.508, 8.763, 18.895], [2.881, 5.462, 19.572], [3.795, 0.372, 19.326], [0.991, 6.1, 18.943], [2.508, 2.085, 21.787], [6.272, 6.86, 17.933], [5.23, 2.089, 21.973], [0.426, 3.926, 18.206], [7.08, 1.93, 17.856], [6.396, 8.171, 10.969], [4.507, 3.511, 12.91], [7.492, 0.656, 17.046], [10.192, 2.963, 14.978], [5.922, 5.212, 12.12], [1.21, 1.861, 18.324], [10.088, 1.469, 14.521], [10.132, 5.379, 16.907], [3.302, 6.361, 14.62], [7.445, 7.368, 11.526], [4.021, 7.505, 14.49], [5.668, 3.873, 12.355], [9.269, 3.426, 19.049], [5.653, 7.035, 10.165], [6.708, 4.952, 17.05], [3.986, 2.5, 15.92], [2.844, 4.662, 16.363], [8.771, 6.796, 14.565], [6.824, 0.82, 15.636], [4.772, 8.242, 15.365], [4.241, 1.534, 15.009], [6.998, 9.888, 17.737]]}, "run_times": ["melt and quench of 2 cells with the learned potential PET-MAD, 64 runs (166 atoms): 1,981 to 5,864 s each on 4 vCPUs (AMD EPYC, Intel Xeon).", "r²SCAN relaxation, 127 runs (166 atoms): 99 to 917 s each on 16 vCPUs (AMD EPYC, Intel Xeon).", "HSE06 single point, 4 runs (166 atoms): 399 to 1,049 s each on 16 vCPUs (AMD EPYC, Intel Xeon)."]}